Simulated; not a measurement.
{"formula": "InSnSbSe", "space_group": "R3m", "property": "orbital make-up of the electronic states", "method": {"name": "r²SCAN+rVV10, with Löwdin's projections of the states", "program": "our DFT code", "known_error": "In our tests on 61 crystals, our DFT code and VASP agreed within 0.05 eV on a centre and 1 point on a share nine times in ten, but another choice of orbitals often changes a share by 10 to 60% of itself, and typically moves a centre by 0.1 eV, or by 0.3 for an early metal's d and 0.7 for a metal's p."}, "notes": ["Our DFT code projects the states on free atoms' orbitals, made orthogonal by Löwdin's method, and our own script averages over energy, so counts and shares are approximate.", "A shell's centre is the mean energy of the middle 80% of its filled states, over all its element's atoms, and its marks are the means around their 10% and 90% points. Its count includes its share of the bonds, so a formally empty shell has one too.", "Energies are from the Fermi level, and states are counted down to −17 eV. A shell may have gaps between its marks, so its centre is a mean and needn't be a level. Weight in a distant band can pull a mark far out, and the centre too.", "Densities of states are of both spins, and are converged to about 5%, except beside narrow peaks and in dips. Those at the Fermi level are averaged over about 0.1 eV, so beside a steep edge they take in its tail.", "The rest of the states lies in shells that aren't named, such as most elements' outer s, or in no orbital, as between the atoms.", "These states are calculated without spin–orbit coupling, which would split In 5p, Sb 5p, Se 4p and Sn 5p."], "structure": {"cell": {"a": 4.888, "c": 18.296}, "sites": [["In", "3a", 0, 0, 0], ["Sn", "3a", 0, 0, 0.4709], ["Sb", "3a", 0, 0, 0.63], ["Se", "3a", 0, 0, 0.1468]], "relaxed_in": "r²SCAN+rVV10", "starting_structure": "a calculated one from the Alexandria database"}, "values": {"filled_shells": {"In 5s": {"electrons_per_atom": 1.2, "centre_eV": -5.68, "lower_mark_eV": -9.9, "upper_mark_eV": -2.4}, "In 5p": {"electrons_per_atom": 1.7, "centre_eV": null, "lower_mark_eV": null, "upper_mark_eV": -1.3}, "Sn 5s": {"electrons_per_atom": 1.8, "centre_eV": -5.88, "lower_mark_eV": -9.5, "upper_mark_eV": -0.8}, "Sn 5p": {"electrons_per_atom": 2.0, "centre_eV": null, "lower_mark_eV": null, "upper_mark_eV": -0.8}, "Sb 5s": {"electrons_per_atom": 1.5, "centre_eV": -9.32, "lower_mark_eV": -10.0, "upper_mark_eV": -5.5}, "Sb 5p": {"electrons_per_atom": 3.4, "centre_eV": -2.51, "lower_mark_eV": -6.0, "upper_mark_eV": -1.0}, "Se 4p": {"electrons_per_atom": 4.5, "centre_eV": -3.16, "lower_mark_eV": -6.3, "upper_mark_eV": -0.9}}, "states_at_the_fermi_level_per_eV_per_atom": null, "mean_states_per_eV_per_atom_in_ranges_from_the_fermi_level": {"−1.5 to 0 eV": 0.53, "−0.3 to 0 eV": 0.13, "0 to 0.3 eV": 0.019, "0 to 1.5 eV": 0.14}, "shares_at_the_fermi_level_percent": {"Se 4p": 52, "Sn 5s": 23, "Sn 5p": 11, "Sb 5p": 5, "In 5s": 3, "In 5p": 2, "Sb 5s": 2, "the rest": 3}, "states_at_the_fermi_level_per_eV_per_atom_of_its_element": null}, "ground_state": {"method": "r²SCAN+rVV10", "program": "our DFT code", "energy_above_hull_meV_per_atom": 110, "magnetic_order": "none"}, "notes_on_the_results": {"notes": ["Part of In 5p lies far down, among the s bands, which pull its lower mark down to −10.7 eV, and can pull its centre too, which comes out at −4.09 eV, so neither is given as a value.", "Part of Sn 5p lies far down, among the s bands, which pull its lower mark down to −10.6 eV, and can pull its centre too, which comes out at −3.36 eV, so neither is given as a value.", "No value is given for the states at the Fermi level, since the states vary too steeply with energy there for an average to describe them.", "Within 1.5 eV of the Fermi level the density of states, per eV and atom and averaged over about 0.1 eV, is highest (0.98) at −1.35 eV. It stays above half of that from −2.98 to −0.63 eV, which reaches beyond those 1.5 eV. Within 1.5 eV of the Fermi level it is lowest (0.017) at +0.15 eV."]}, "run_times": {"this_property": ["Our DFT code, r²SCAN+rVV10 single point with density of states (4 atoms, 9×9×9 k-mesh, 16×16×16 k-mesh for the density of states): 23 s on 16 vCPUs (AMD EPYC)."]}}